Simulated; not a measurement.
{"material": "amorphous SiO₂/largely crystalline HfO₂ with an oxide layer of 75% Sr and 25% Sn", "family": "dipole layers between amorphous silica and largely crystalline hafnia", "design": {"dopant": "Sr", "codopant": "Sn", "share": 25}, "added_cations_1e14_per_cm2": {"Sn": 1.81, "Sr": 5.44}, "method": "Learned potentials made this structure. NEP89 quenched the two films, and PET-MAD relaxed them, and then, with every mass set to 25 u, melted the middle of the stack at 5000 K, held it at 3200 K for 4.5 ps, cooled it to 1400 K in 9 ps and then to 100 K, and relaxed it. r²SCAN at 500 eV (PAW, Γ point, dipole correction) then relaxed it for up to 12 steps, towards 0.12 eV/Å. Atoms tagged 0 stayed where the potentials put them, and those tagged 2 moved as one body. The undoped stacks' and crystalline oxides' values were calculated beforehand in the DFT code, with the same PAW files. A threshold shift is the vacuum step of a blank, which is the same stack with a layer of HfO₂, less this stack's.", "check_against_measurements": "This method missed its check: for six elements, differences between mean shifts were 0.32 V off, where 0.25 was allowed and predicting no change gives 0.44. That supports a large change's direction, and not its size. The other quantities are unchecked. No measured shift was compared for Sn. Measured with Sr alone, in other stacks: the most negative of five caps of unknown dose (Kirsch et al., Applied Physics Letters, 2008), whose shifts were 0.25 to 0.6 V in size (Sivasubramani et al., VLSI Symposium 2007).", "limits": "There is no silicon channel, gate metal or fixed charge, and the layer was put at the interface by hand. The potentials have no explicit long-range electrostatics. PET-MAD's energies favour large dipoles more than r²SCAN's do, so it probably exaggerates differences between layers. The slab's free faces can set its gap. The melt's height is fixed by an assumed volume for each oxide, which the added thickness mostly repeats.", "note": "This is one small glass. Its step scatters from glass to glass by 0.6 to 1.2 V, depending on the layer, so only the mean of many is a prediction. A state's shares are as the DFT code divides it among the atoms, and another division would give other shares.", "zero_of_the_shifts": "The blank only adds HfO₂ to HfO₂, which should shift nothing, yet its vacuum step lies 0.26 ± 0.05 V from that of the stack with no layer, for an unknown cause. So the zero of these shifts is unsure by about that much, and those from the blank were mostly more negative than the measured ones.", "threshold_shift_of_all_cells_V": {"mean": -0.89, "standard_error": 0.088, "cells": 121, "mean_from_the_stack_with_no_layer": -0.623}, "r2SCAN": {"vacuum_step_hafnia_less_silica_eV": 0.641, "slab_gap_eV": 2.127, "highest_filled_state_shares": {"O": 0.95, "Si": 0.0, "Hf": 0.04, "Sr": 0.0, "Sn": 0.0}, "lowest_empty_state_shares": {"O": 0.6, "Si": 0.05, "Hf": 0.01, "Sr": 0.03, "Sn": 0.32}, "threshold_shift_V": -2.212, "largest_force_left_eV_per_angstrom": 0.653, "dopants": {"Sn": {"effective_coordination_number": 4.41, "oxygen_bond_angstrom": 1.991, "share_of_its_oxygens_on_Si": 0.62, "share_of_its_oxygens_on_Hf": 0.12}, "Sr": {"effective_coordination_number": 5.32, "oxygen_bond_angstrom": 2.518, "share_of_its_oxygens_on_Si": 0.32, "share_of_its_oxygens_on_Hf": 0.72}}, "Si_O_Si_bridges": 43, "oxygens_on_one_Si": 11, "O_O_bonds": 0}, "structure_from_the_learned_potentials": {"cell_angstrom": [10.5, 10.5, 29.0], "elements": "O Si Si O O Si Si O O Si O O O O O O Si Si O O O O O Si O O O O O Si O O Si Si Si O O O O O Si O Si O O Si O Si O O O O O O Si Si Si O Si O Si O O O O O Si Si Si O O O O O O O Hf O O Hf Hf O Hf O Hf O O Hf O O O Hf O O Hf O Hf O O Hf O O O O Hf O O O Hf Hf O O O Hf O Hf O Hf O O O Hf O Hf O Hf O O O Hf O O Hf O O Hf O Hf O O O Hf O O Sr O Sr O O O Sr O O O Sr Sr Sn O Sr O Sn O", "tags": "011101101001001000001100111100000101100011010011010001100011010011011000122121121211212112122221111211222212211222212111211221121211122122112122111111111111111111", "positions_angstrom": [[3.617, 1.126, 7.321], [0.923, 2.651, 10.145], [7.812, 0.714, 11.857], [8.048, 0.954, 10.257], [2.63, 7.328, 5.495], [7.306, 5.744, 11.438], [5.085, 1.366, 16.636], [6.095, 4.151, 5.732], [7.98, 6.94, 12.332], [1.507, 3.139, 6.117], [9.418, 0.23, 5.948], [1.746, 8.292, 9.806], [2.141, 4.634, 5.878], [0.182, 6.115, 5.94], [5.952, 2.965, 10.162], [10.441, 2.784, 5.785], [6.279, 2.517, 5.922], [1.749, 6.162, 6.271], [7.219, 9.412, 6.8], [8.988, 1.961, 7.871], [3.144, 10.004, 13.036], [7.742, 9.587, 12.086], [2.459, 2.173, 5.221], [8.832, 9.543, 6.901], [6.65, 4.438, 12.237], [4.34, 8.311, 11.133], [0.456, 6.152, 10.744], [1.87, 7.888, 12.288], [9.32, 8.074, 6.505], [2.61, 7.685, 8.59], [4.846, 8.746, 6.261], [6.202, 2.205, 7.521], [6.778, 5.261, 6.722], [8.818, 8.364, 12.456], [9.443, 6.507, 6.876], [0.044, 1.29, 9.914], [5.86, 2.362, 15.506], [1.699, 2.822, 7.712], [9.465, 6.393, 8.508], [7.808, 2.2, 5.47], [0.861, 7.687, 11.013], [6.077, 6.388, 10.589], [3.26, 8.761, 6.038], [0.145, 3.951, 9.506], [5.09, 1.649, 5.205], [9.194, 1.832, 6.246], [2.468, 2.087, 9.852], [3.47, 8.444, 12.562], [9.324, 9.931, 8.4], [8.499, 5.116, 10.537], [3.969, 6.852, 8.904], [2.619, 8.9, 7.516], [6.53, 4.688, 8.222], [9.97, 8.527, 11.189], [5.814, 3.08, 11.772], [3.077, 2.262, 8.348], [6.088, 8.315, 7.168], [6.265, 6.781, 6.677], [9.894, 5.392, 9.76], [6.5, 1.663, 12.338], [3.602, 1.123, 5.69], [4.318, 3.157, 12.401], [8.343, 5.433, 6.377], [1.749, 6.509, 7.878], [8.886, 1.291, 12.917], [7.768, 10.474, 15.431], [5.746, 3.326, 8.599], [9.185, 0.899, 9.096], [5.12, 7.504, 9.92], [5.972, 8.356, 8.8], [3.092, 10.142, 5.188], [4.138, 3.494, 8.448], [1.471, 7.881, 18.181], [0.316, 7.913, 21.789], [0.364, 9.664, 23.744], [9.33, 1.257, 17.943], [1.73, 9.662, 22.269], [4.929, 10.472, 15.712], [4.147, 9.724, 19.92], [6.979, 2.656, 22.287], [2.649, 9.632, 18.45], [5.568, 0.91, 21.799], [8.061, 2.786, 18.32], [6.67, 9.692, 20.039], [9.571, 4.406, 23.379], [1.497, 1.006, 18.15], [8.423, 9.66, 23.809], [0.11, 4.43, 19.677], [1.5, 2.692, 20.156], [8.09, 4.405, 22.0], [6.785, 2.63, 20.056], [6.979, 6.156, 22.287], [3.166, 9.66, 23.803], [8.425, 6.16, 23.809], [1.73, 2.661, 22.266], [9.42, 6.131, 20.045], [5.392, 7.962, 19.648], [3.982, 4.269, 18.093], [2.183, 4.571, 14.342], [6.982, 9.658, 22.283], [3.957, 8.049, 18.166], [3.996, 7.612, 13.796], [5.609, 2.656, 23.76], [5.563, 4.405, 21.801], [1.729, 6.162, 22.269], [2.845, 7.913, 21.985], [3.174, 6.299, 16.398], [8.093, 7.908, 21.996], [9.569, 7.908, 23.379], [5.374, 4.393, 19.65], [2.324, 9.458, 16.111], [5.565, 7.901, 21.8], [8.424, 2.655, 23.812], [9.571, 0.909, 23.378], [5.61, 6.154, 23.76], [7.626, 1.666, 14.739], [0.313, 4.411, 21.787], [5.425, 0.841, 19.71], [8.6, 2.817, 15.918], [6.558, 7.596, 17.978], [0.366, 2.662, 23.744], [2.798, 2.623, 18.593], [1.46, 4.227, 18.065], [4.312, 4.41, 23.381], [5.608, 9.658, 23.75], [2.8, 6.185, 18.359], [9.295, 7.549, 17.942], [2.847, 0.91, 21.983], [6.692, 4.484, 18.096], [4.312, 7.909, 23.381], [1.48, 6.08, 20.07], [1.485, 9.682, 20.102], [10.496, 0.913, 19.623], [2.843, 4.414, 21.985], [0.365, 6.16, 23.745], [0.004, 7.894, 19.599], [0.318, 0.916, 21.787], [4.313, 0.908, 23.38], [9.526, 9.662, 19.664], [4.24, 2.602, 19.98], [8.096, 0.908, 21.992], [8.015, 6.136, 18.554], [3.166, 2.661, 23.796], [3.166, 6.163, 23.8], [0.37, 2.742, 16.321], [4.262, 6.152, 19.788], [4.358, 4.389, 15.672], [6.737, 6.162, 20.176], [4.084, 0.851, 18.042], [3.494, 2.114, 16.146], [0.514, 0.106, 12.584], [6.375, 1.344, 17.783], [1.758, 1.594, 14.103], [0.998, 2.868, 11.751], [1.498, 7.274, 15.041], [4.96, 8.025, 16.013], [2.429, 3.195, 13.056], [9.247, 4.469, 18.068], [8.084, 9.651, 17.676], [9.439, 2.726, 19.923], [3.085, 0.343, 14.978], [9.771, 8.555, 13.702]]}, "structure_after_r2SCAN": {"cell_angstrom": [10.5, 10.5, 29.0], "elements": "O Si Si O O Si Si O O Si O O O O O O Si Si O O O O O Si O O O O O Si O O Si Si Si O O O O O Si O Si O O Si O Si O O O O O O Si Si Si O Si O Si O O O O O Si Si Si O O O O O O O Hf O O Hf Hf O Hf O Hf O O Hf O O O Hf O O Hf O Hf O O Hf O O O O Hf O O O Hf Hf O O O Hf O Hf O Hf O O O Hf O Hf O Hf O O O Hf O O Hf O O Hf O Hf O O O Hf O O Sr O Sr O O O Sr O O O Sr Sr Sn O Sr O Sn O", "tags": "011101101001001000001100111100000101100011010011010001100011010011011000122121121211212112122221111211222212211222212111211221121211122122112122111111111111111111", "positions_angstrom": [[3.617, 1.126, 7.321], [0.936, 2.688, 10.155], [7.975, 0.752, 11.791], [8.037, 0.864, 10.175], [2.63, 7.328, 5.495], [7.313, 5.738, 11.38], [5.955, 1.455, 16.212], [6.095, 4.151, 5.732], [7.898, 6.98, 12.249], [1.507, 3.139, 6.117], [9.418, 0.23, 5.948], [1.765, 8.286, 9.815], [2.141, 4.634, 5.878], [0.182, 6.115, 5.94], [6.013, 2.955, 10.138], [10.441, 2.784, 5.785], [6.279, 2.517, 5.922], [1.749, 6.162, 6.271], [7.219, 9.412, 6.8], [8.988, 1.961, 7.871], [3.555, 9.963, 12.963], [7.928, 9.672, 12.236], [2.459, 2.173, 5.221], [8.832, 9.543, 6.901], [6.725, 4.433, 12.223], [4.406, 8.36, 11.002], [0.484, 6.214, 10.772], [2.051, 7.922, 12.326], [9.32, 8.074, 6.505], [2.61, 7.685, 8.59], [4.846, 8.746, 6.261], [6.202, 2.205, 7.521], [6.778, 5.261, 6.722], [8.849, 8.301, 12.524], [9.443, 6.507, 6.876], [0.057, 1.357, 9.869], [6.633, 2.574, 15.172], [1.699, 2.822, 7.712], [9.465, 6.393, 8.508], [7.808, 2.2, 5.47], [0.975, 7.724, 11.107], [6.067, 6.305, 10.506], [3.26, 8.761, 6.038], [0.191, 4.004, 9.478], [5.09, 1.649, 5.205], [9.194, 1.832, 6.246], [2.484, 2.102, 9.852], [3.7, 8.4, 12.502], [9.324, 9.931, 8.4], [8.548, 5.133, 10.532], [3.969, 6.852, 8.904], [2.619, 8.9, 7.516], [6.53, 4.688, 8.222], [10.102, 8.562, 11.404], [5.947, 3.037, 11.75], [3.077, 2.262, 8.348], [6.088, 8.315, 7.168], [6.265, 6.781, 6.677], [9.952, 5.431, 9.777], [6.676, 1.666, 12.286], [3.602, 1.123, 5.69], [4.477, 3.103, 12.415], [8.343, 5.433, 6.377], [1.749, 6.509, 7.878], [9.178, 1.5, 12.56], [9.245, 10.9, 15.054], [5.746, 3.326, 8.599], [9.222, 0.902, 9.084], [5.142, 7.473, 9.882], [5.972, 8.356, 8.8], [3.092, 10.142, 5.188], [4.138, 3.494, 8.448], [2.484, 7.924, 17.806], [1.362, 7.996, 21.342], [1.41, 9.747, 23.296], [10.305, 1.371, 17.505], [2.776, 9.745, 21.821], [5.766, 10.609, 15.22], [5.172, 9.817, 19.472], [8.025, 2.738, 21.84], [3.643, 9.695, 18.046], [6.614, 0.993, 21.351], [9.06, 2.897, 17.936], [7.701, 9.781, 19.564], [10.617, 4.489, 22.932], [2.488, 1.088, 17.773], [9.469, 9.743, 23.362], [1.123, 4.53, 19.269], [2.509, 2.789, 19.718], [9.136, 4.488, 21.553], [7.797, 2.682, 19.601], [8.025, 6.239, 21.84], [4.212, 9.743, 23.356], [9.471, 6.242, 23.362], [2.776, 2.744, 21.819], [10.431, 6.254, 19.573], [6.446, 8.039, 19.2], [5.009, 4.352, 17.644], [2.449, 4.457, 14.325], [8.028, 9.74, 21.835], [4.971, 8.098, 17.759], [4.444, 7.452, 13.501], [6.655, 2.738, 23.312], [6.61, 4.488, 21.353], [2.775, 6.245, 21.821], [3.891, 7.996, 21.537], [3.971, 6.366, 16.045], [9.14, 7.99, 21.548], [10.615, 7.991, 22.931], [6.4, 4.469, 19.218], [3.181, 9.522, 15.912], [6.611, 7.984, 21.353], [9.47, 2.738, 23.365], [10.617, 0.992, 22.93], [6.656, 6.237, 23.312], [8.451, 2.01, 14.499], [1.36, 4.494, 21.34], [6.452, 0.914, 19.267], [9.458, 3.207, 15.532], [7.594, 7.689, 17.513], [1.412, 2.744, 23.297], [3.791, 2.72, 18.188], [2.485, 4.341, 17.676], [5.358, 4.492, 22.934], [6.654, 9.741, 23.303], [3.847, 6.218, 18.023], [10.407, 7.574, 17.35], [3.894, 0.993, 21.535], [7.747, 4.575, 17.707], [5.358, 7.992, 22.934], [2.507, 6.155, 19.657], [2.472, 9.744, 19.677], [11.491, 0.999, 19.199], [3.889, 4.497, 21.538], [1.411, 6.242, 23.298], [1.019, 7.984, 19.198], [1.364, 0.998, 21.34], [5.36, 0.991, 22.932], [10.524, 9.729, 19.162], [5.259, 2.68, 19.536], [9.142, 0.991, 21.545], [9.034, 6.234, 18.069], [4.213, 2.744, 23.348], [4.213, 6.246, 23.353], [1.256, 2.973, 16.028], [5.323, 6.217, 19.403], [4.904, 4.486, 15.068], [7.789, 6.276, 19.715], [5.055, 0.961, 17.615], [4.26, 2.178, 15.739], [0.391, -0.147, 13.419], [7.35, 1.383, 17.259], [2.147, 1.516, 14.016], [1.062, 3.061, 11.72], [1.821, 7.304, 15.55], [5.687, 8.076, 15.513], [2.558, 3.155, 12.945], [10.299, 4.553, 17.638], [9.08, 9.719, 17.207], [10.45, 2.822, 19.503], [3.767, 0.436, 14.715], [9.618, 8.207, 13.911]]}, "run_times": ["melt and quench of 2 cells with the learned potential PET-MAD, 64 runs (162 atoms): 2,131 to 4,715 s each on 4 vCPUs (AMD EPYC, Intel Xeon).", "r²SCAN relaxation, 127 runs (162 atoms): 116 to 2,075 s each on 16 vCPUs (AMD EPYC, Intel Xeon).", "HSE06 single point, 3 runs (162 atoms): 518 to 958 s each on 16 vCPUs (AMD EPYC)."]}